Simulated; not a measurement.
{"formula": "HoYNBr3", "space_group": "C2/m", "property": "band gap", "method": {"name": "HSE06, without phonons or spin–orbit coupling", "program": "our DFT code", "known_error": "In our tests on six semiconductors with 4f electrons in the core, HSE06's gap was narrower than the measured one, mostly an edge of absorption, by 0.35 eV on average and by up to 0.6."}, "notes": ["HSE06's band edges were sought on its k-mesh, at points where the ground state's bands lie at or near their edges, and where its own levels pointed to a narrower gap. So a place that symmetry doesn't fix is usually taken from those bands, and is only rough.", "Real 4f levels can lie within the gap, and absorb light below it.", "Coordinates of k are in the reciprocal axes of the conventional cell.", "The remaining notes are on the crystal's structure and ground state.", "Ho is calculated as trivalent, with its 4f electrons held in the core, so their moment and levels are left out. Its PAW file is pslibrary's, regenerated with an added f projector that was set by agreement with VASP."], "structure": {"cell": {"a": 16.848, "b": 3.838, "c": 10.984, "beta": 121.42}, "sites": [["Ho", "4i", 0.0803, 0, 0.4561], ["Y", "4i", 0.3663, 0, 0.214], ["N", "4i", 0.0734, 0, 0.6532], ["Br", "4i", 0.1626, 0, 0.0151], ["Br", "4i", 0.2764, 0, 0.3841], ["Br", "4i", 0.4509, 0, 0.7584]], "relaxed_in": "r²SCAN+rVV10", "starting_structure": "a calculated one from the Open Quantum Materials Database"}, "values": {"band_gap_eV": 2.84, "gap_type": "indirect", "valence_top_at": "zone-boundary point k = (0.5, 0.5, 0)", "conduction_bottom_at": "zone-boundary point k = (1, 0, 0)", "least_direct_gap_eV": 3.27, "least_direct_gap_at": "near k = (0.81, 0, −0.13)"}, "ground_state": {"method": "r²SCAN+rVV10", "program": "our DFT code", "energy_above_hull_meV_per_atom": 3, "band_gap_eV": 2.13, "magnetic_order_without_4f_moments": "none"}, "run_times": {"this_property": ["Our DFT code, HSE06 single point with band energies (12 atoms, 36 k-points, bands at 5 k-points): 3.2 min on 16 vCPUs (Intel Xeon)."]}}